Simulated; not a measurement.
{"formula": "LiBO2", "space_group": "P2_1/c", "property": "Bader charges", "method": {"name": "r²SCAN, with Bader's analysis of the density", "program": "our DFT code", "known_error": "In our tests on over 100 crystals, our DFT code's and VASP's mean charges of an element differed by 0.01 e in the median, and by about 0.3 e at most, in perchlorates, where our DFT code's match a calculation with all the electrons."}, "notes": ["A Bader charge is not an oxidation state: in a salt it's usually smaller, and in an alloy it also counts how the atoms share the space.", "Our own script averages the atoms' charges, and gives any maximum of the density on a bond between two like atoms of a non-metal or metalloid to those atoms.", "The remaining notes are on the crystal's structure and ground state.", "A real form can lie above another if it is made at high pressure or temperature. DFT can also misrank two forms, as r²SCAN puts rutile above anatase, and hcp Co above bcc.", "The gap in r²SCAN is typically 20 to 30% too narrow, by our tests."], "structure": {"cell": {"a": 5.819, "b": 4.354, "c": 6.412, "beta": 114.88}, "sites": [["Li", "4e", 0.0654, 0.2123, 0.1546], ["B", "4e", 0.3751, 0.6756, 0.2271], ["O", "4e", 0.144, 0.724, 0.6819], ["O", "4e", 0.415, 0.1441, 0.7411]], "relaxed_in": "r²SCAN", "starting_structure": "a measured one from the Crystallography Open Database"}, "values": {"mean_charges_e": {"Li": 0.9, "B": 2.42, "O": -1.66}, "mean_basin_volumes_Å3": {"Li": 3.0, "B": 1.5, "O": 16.2}}, "ground_state": {"method": "r²SCAN", "program": "our DFT code", "energy_above_hull_meV_per_atom": 16, "magnetic_order": "none"}, "notes_on_the_results": {"notes": ["The remaining notes are on the crystal's structure and ground state.", "The crystal lies 16 meV per atom above another structure of this formula, a measured one (COD 9009881) in space group I-42d."]}, "run_times": {"this_property": ["Our DFT code, r²SCAN single point with Bader charges (16 atoms, 294 k-points): 10 s on 16 vCPUs (AMD EPYC)."]}}